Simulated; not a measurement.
{"formula": "CsRbSeS", "space_group": "P3m1", "property": "spin–orbit splittings at the band edges", "method": {"name": "r²SCAN with spin–orbit coupling", "program": "dft", "known_error": "In our tests on 11 semiconductors with no atom heavier than tellurium, r²SCAN's split-off energies were typically 5% under the measured ones (in Carrier and Wei, arXiv:cond-mat/0403409), while its gaps are usually too narrow, and its spin splittings have had only one test against measurement (Sakano et al., arXiv:1205.3005)."}, "notes": ["The bands, and so the gap, were made self-consistent with spin–orbit coupling, with no atom moved.", "Coordinates of k are in the reciprocal axes of the conventional cell.", "The remaining notes are on the crystal's structure and ground state.", "The gap in r²SCAN+rVV10 is typically 20 to 30% too narrow, by our tests."], "values": {"r²SCAN_gap_without_the_coupling_eV": 1.44, "r²SCAN_gap_with_the_coupling_eV": 1.42, "valence_top_at": "near k = (0.47, 0.06, 0)", "conduction_bottom_at": "A", "valence_spin_splitting_meV": 16, "valence_spin_splitting_coefficient_α_eV_Å": 0.12, "conduction_spin_splitting_meV": 0, "conduction_spin_splitting_coefficient_α_eV_Å": "under 0.05"}, "structure": {"cell": {"a": 5.433, "c": 5.998}, "sites": [["Cs", "1a", 0, 0, 0], ["Rb", "1b", "1/3", "2/3", 0.466], ["Se", "1c", "2/3", "1/3", 0.6744], ["S", "1c", "2/3", "1/3", 0.2938]], "relaxed_in": "r²SCAN+rVV10", "starting_structure": "a calculated one from the Alexandria database"}, "ground_state": {"method": "r²SCAN+rVV10", "program": "dft", "energy_above_hull_meV_per_atom": 28, "magnetic_order": "none"}, "notes_on_the_results": {"notes": ["Without the coupling, neither edge is a threefold level that lies clear of the other bands, so no split-off energy is given.", "Spins at the valence edge: the band's two branches lie 16 meV apart. The edge lies 0.064 Å⁻¹ from M, where time reversal makes them meet, and 3.8 meV higher than the band there. Near M they part by 2αk, with a linear coefficient α of 0.12 eV Å along [0 1 0], 0.08 roughly along [0 0 1], and next to nothing at right angles to both. The spins turn the opposite way to k as k goes round the point, in Dresselhaus's pattern. Their component along any one axis makes up at most 73% of their squared length, with each direction of k weighted by its splitting squared. But the spin–orbit field that splits the branches keeps less to one axis than the spins do, since they follow it more fully along some axes than along others. The field's share, which is the largest α² over the sum of α² along α's three principal axes, is 69%, and counts as the overall share. Rashba's pattern makes up 5% of the spins' squared length, with the same weights.", "Spins at the conduction edge: the band's two branches lie within 1 meV of each other. Near A they have no splitting that is linear in k, or one with a coefficient under 0.05 eV Å. The fit gives about 0.035, which is too small to be resolved here."]}, "run_times": {"this_property": ["r²SCAN single point, 2 runs (4 atoms): 6 s (72 k-points) and 9 s (336 k-points) on 4 vCPUs (Intel Xeon).", "r²SCAN single point with band energies, 3 runs (4 atoms, 72 k-points): from 4 s (bands at 20 k-points) to 6 s (bands at 9 k-points) on 4 vCPUs, summing to 16 s.", "r²SCAN+SOC single point with band energies (4 atoms, 72 k-points, with a search for the band edges over many further k-points): 6 s on 16 vCPUs (AMD EPYC).", "Together these used 3.7 vCPU-minutes."]}}